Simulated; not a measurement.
{"formula": "CuAlO2", "space_group": "R-3m", "property": "relaxed structure and ground state", "method": {"name": "r²SCANh", "program": "dft", "in_general": "The crystal is relaxed with density functional theory in a plane-wave PAW code, using r²SCANh, a hybrid of r²SCAN with a tenth of exact exchange, with spin. DFT starts from a learned potential's guess (PET-MAD or PET-OMat) where that lies near the starting structure, and from the starting structure too where the guess goes far. A few collinear magnetic orders are tried wherever a moment survives, and the relaxation keeps the starting symmetry unless such an order lowers it. All this is at 0 K, for perfectly ordered crystals, without zero-point energy, spin–orbit coupling, a Hubbard U or long-range dispersion forces. Here r²SCAN relaxes each crystal first and searches its magnetic orders. r²SCANh then relaxes it again on a coarser k-mesh, and its energy is corrected to the usual mesh by the change that r²SCAN shows between the two. That leaves an error of about 2 meV per atom in an insulator, and up to 20 in a metal. Where both functionals give a crystal no moments and a gap of over 0.15 eV, and r²SCAN shows that the coarser mesh displaces its structure, that is corrected in the same way."}, "structure": {"cell": {"a": 2.841, "c": 16.901}, "sites": [["Cu", "3a", 0, 0, 0], ["Al", "3b", 0, 0, 0.5], ["O", "6c", 0, 0, 0.1098]], "relaxed_in": "r²SCANh", "starting_structure": "a calculated one from the Materials Project", "before_relaxation": {"space_group": "R-3m", "cell": {"a": 2.842, "c": 16.943}, "sites": [["Cu", "3a", 0, 0, 0], ["Al", "3b", 0, 0, 0.5], ["O", "6c", 0, 0, 0.1099]]}}, "values": {"volume_Å3_per_atom": 9.84, "density_g_per_cm3": 5.17, "formation_energy_eV_per_atom": -2.326, "band_gap_eV": 3.17, "least_direct_gap_eV": 3.67, "magnetic_order": "none"}, "notes_on_the_results": {"notes": ["Relaxed CuAlO₂: space group R-3m, 4 atoms in the primitive cell, 9.84 Å³ per atom, 5.17 g/cm³", "Neighbours: Cu has 2 O at 1.86 Å (180° apart) and 6 Cu at 2.84 Å. Al has 6 O at 1.90 Å [AlO₆ octahedron, angles 83 to 97°]. O has 1 Cu at 1.86 Å and 3 Al at 1.90 Å. The shortest Al–Al distance is 2.84 Å and Cu–Al 3.26 Å.", "Formation energy: −2.326 eV per atom, from fcc Cu (space group Fm-3m), fcc Al (space group Fm-3m) and O₂ molecules.", "Magnetism: no moments.", "r²SCAN had relaxed the crystal to 9.90 Å³ per atom.", "Band gap (r²SCANh): 3.17 eV, indirect, from a point near k = (0.25, 0.37, 1) to Γ. The least direct gap is 3.67 eV, at a point near k = (0.46, 0, 1.02). On this structure r²SCAN's gap is 2.28 eV, from a point near k = (0.2, 0.4, 1) to Γ, and its least direct gap is 2.85 eV. Here k is in the reciprocal axes of the conventional cell."]}, "run_times": {"this_calculation": ["r²SCAN single point, 4 runs (4 atoms): from 3 s (196 k-points) to 7 s (256 k-points, spin-polarised) on 4 vCPUs, summing to 19 s.", "r²SCAN relaxation (4 atoms, 256 k-points, 6 steps): 5 s on 4 vCPUs (Intel Xeon).", "r²SCANh relaxation (4 atoms, 196 k-points, 5 steps): 10 s on 16 vCPUs (AMD EPYC).", "r²SCAN single point with band energies, 2 runs (4 atoms, 256 k-points): 4 s (bands at 157 k-points) and 4 s (bands at 50 k-points) on 4 vCPUs (AMD EPYC).", "r²SCANh single point with band energies (4 atoms, 256 k-points, bands at 5 k-points): 11 s on 16 vCPUs (Intel Xeon).", "Together these used 7.7 vCPU-minutes."]}}